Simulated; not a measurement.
{"formula": "NaLuAs2O7", "space_group": "C2", "property": "spin–orbit splittings at the band edges", "method": {"name": "r²SCAN with spin–orbit coupling", "program": "dft", "known_error": "In our tests on 11 semiconductors with no atom heavier than tellurium, r²SCAN's split-off energies were typically 5% under the measured ones (in Carrier and Wei, arXiv:cond-mat/0403409), while its gaps are usually too narrow, and its spin splittings have had only one test against measurement (Sakano et al., arXiv:1205.3005)."}, "notes": ["The bands, and so the gap, were made self-consistent with spin–orbit coupling, with no atom moved.", "r²SCAN puts lutetium's filled 4f level too high, so it may form the valence top here or mix into it, where a real crystal's doesn't.", "Coordinates of k are in the reciprocal axes of the conventional cell.", "The remaining notes are on the crystal's structure and ground state.", "The gap in r²SCAN is typically 20 to 30% too narrow, by our tests."], "values": {"r²SCAN_gap_without_the_coupling_eV": 4.39, "r²SCAN_gap_with_the_coupling_eV": 4.23, "valence_top_at": "near k = (0.05, 0, 0.03)", "conduction_bottom_at": "Γ", "valence_spin_splitting_meV": 23, "valence_spin_splitting_coefficient_α_eV_Å": 0.17, "conduction_spin_splitting_meV": 0, "conduction_spin_splitting_coefficient_α_eV_Å": "under 0.05"}, "structure": {"cell": {"a": 7.07, "b": 9.025, "c": 4.923, "beta": 102.11}, "sites": [["Na", "2a", 0, 0, 0], ["Lu", "2a", 0, 0.6154, 0], ["As", "4c", 0.213, 0.2869, 0.4144], ["O", "2b", 0, 0.2188, 0.5], ["O", "4c", 0.1268, 0.7981, 0.2852], ["O", "4c", 0.1761, 0.4493, 0.2528], ["O", "4c", 0.2444, 0.6507, 0.7949]], "relaxed_in": "r²SCAN", "starting_structure": "a calculated one from the Open Quantum Materials Database"}, "ground_state": {"method": "r²SCAN", "program": "dft", "energy_above_hull_meV_per_atom": 5, "magnetic_order": "none"}, "notes_on_the_results": {"notes": ["Without the coupling, neither edge is a threefold level that lies clear of the other bands, so no split-off energy is given.", "Spins at the valence edge: the band's two branches lie 23 meV apart. The edge lies 0.069 Å⁻¹ from Γ, where time reversal makes them meet, and 4.9 meV higher than the band there. Near Γ they part by 2αk, with a linear coefficient α of 0.17 eV Å roughly along [2 0 3], 0.08 roughly along [1 0 −1], and next to nothing at right angles to both. The spins keep mostly to one axis, along [1 0 1]. Their component along it makes up 99% of their squared length, with each direction of k weighted by its splitting squared. But the spin–orbit field that splits the branches keeps less to one axis than the spins do, since they follow it more fully along some axes than along others. The field's share, which is the largest α² over the sum of α² along α's three principal axes, is 84%, and counts as the overall share. Rashba's pattern makes up 3% of the spins' squared length, with the same weights.", "Spins at the conduction edge: the band's two branches lie within 1 meV of each other. Near Γ they have no splitting that is linear in k, or one with a coefficient under 0.05 eV Å. The fit gives about 0.010, which is too small to be resolved here."]}, "run_times": {"this_property": ["r²SCAN+SOC single point with band energies (11 atoms, 60 k-points, with a search for the band edges over many further k-points): 28 s on 16 vCPUs (Intel Xeon)."]}}